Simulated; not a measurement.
{"formula": "In3(BF4)2", "space_group": "R-3m", "property": "orbital make-up of the electronic states", "method": {"name": "r²SCAN, with Löwdin's projections of the states", "program": "our DFT code", "known_error": "In our tests on 61 crystals, our DFT code and VASP agreed within 0.05 eV on a centre and 1 point on a share nine times in ten, but another choice of orbitals often changes a share by 10 to 60% of itself, and typically moves a centre by 0.1 eV, or by 0.3 for an early metal's d and 0.7 for a metal's p."}, "notes": ["Our DFT code projects the states on free atoms' orbitals, made orthogonal by Löwdin's method, and our own script averages over energy, so counts and shares are approximate.", "A shell's centre is the mean energy of the middle 80% of its filled states, over all its element's atoms, and its marks are the means around their 10% and 90% points. Its count includes its share of the bonds, so a formally empty shell has one too.", "What a shell has below the lowest energy that is counted, as in the 2s bands of N, O and F, is left out, so its count can be short.", "Energies are from the Fermi level, and states are counted down to −12 eV, or −17 for In 5s. A shell may have gaps between its marks, so its centre is a mean and needn't be a level. Weight in a distant band can pull a mark far out, and the centre too.", "Densities of states are of both spins, and are converged to about 5%, except beside narrow peaks and in dips. Those at the Fermi level are averaged over about 0.1 eV, so beside a steep edge they take in its tail.", "The rest of the states lies in shells that aren't named, such as most elements' outer s, or in no orbital, as between the atoms.", "These states are calculated without spin–orbit coupling, which would split In 5p."], "caution": "The crystal's structure or ground state is in some doubt; see the notes after the results.", "structure": {"cell": {"a": 5.147, "c": 29.355}, "sites": [["In", "3a", 0, 0, 0], ["In", "6c", 0, 0, 0.1609], ["B", "6c", 0, 0, 0.4021], ["F", "6c", 0, 0, 0.3543], ["F", "18h", 0.1487, 0.8513, 0.5823]], "relaxed_in": "r²SCAN", "starting_structure": "a calculated one from the Alexandria database"}, "values": {"filled_shells": {"In 5s": {"electrons_per_atom": 1.6, "centre_eV": -3.99, "lower_mark_eV": -7.3, "upper_mark_eV": -2.3}, "In 5p": {"electrons_per_atom": 0.9, "centre_eV": -3.39, "lower_mark_eV": -7.8, "upper_mark_eV": -0.2}, "B 2p": {"electrons_per_atom": 0.8, "centre_eV": -9.07, "lower_mark_eV": -9.4, "upper_mark_eV": -8.2}, "F 2p": {"electrons_per_atom": 5.5, "centre_eV": -6.88, "lower_mark_eV": -9.7, "upper_mark_eV": -5.2}}, "states_at_the_fermi_level_per_eV_per_atom": 0.15, "mean_states_per_eV_per_atom_in_ranges_from_the_fermi_level": {"−1.5 to 0 eV": 0.064, "−0.3 to 0 eV": 0.12, "0 to 0.3 eV": 0.13, "0 to 1.5 eV": 0.059}, "shares_at_the_fermi_level_percent": {"In 5p": 91, "F 2p": 4, "In 5s": 3, "the rest": 3}, "states_at_the_fermi_level_per_eV_per_atom_of_its_element": {"In 5s": 0.018, "In 5p": 0.6, "B 2p": 0.001, "F 2p": 0.009}}, "ground_state": {"method": "r²SCAN", "program": "our DFT code", "energy_above_hull_meV_per_atom": 61, "magnetic_order": "none"}, "notes_on_the_results": {"notes": ["Within 1.5 eV of the Fermi level the density of states, per eV and atom and averaged over about 0.1 eV, is highest (0.15) at +0.05 eV. It stays above half of that from −0.72 to +0.38 eV. Within 1.5 eV of the Fermi level it is lowest (0.005) at +1.10 eV.", "The remaining notes are on the crystal's structure and ground state.", "In our runs, under 1% of the halogen-rich crystals that began from a measured structure were metals without moments. So the real crystal may distort, split its valences or take moments, and have a gap, though HSE06 seldom opened one in such a metal's own structure."]}, "run_times": {"this_property": ["Our DFT code, r²SCAN single point with density of states (13 atoms, 8×8×8 k-mesh, 15×15×15 k-mesh for the density of states): 27 s on 16 vCPUs (AMD EPYC)."]}}